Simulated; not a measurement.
{"formula": "MgZnSe2", "space_group": "Pmc2_1", "property": "point defect", "of": {"defect": "Zn on Mg's site"}, "method": {"name": "r²SCAN+rVV10 supercell at one k-point, searched from several starting structures in PBEsol, corrected for its size, and set against HSE06's band edges", "program": "VASP 6.6.1, with our DFT code for the band edges and the permittivity, and pydefect 0.10.1 for the correction"}, "notes": ["Charges from +2 to −2 were calculated, in a supercell of 48 atoms whose images lie 9.8 Å apart. There, at one mean-value k-point, away from Γ, VASP relaxed 15 defect structures with PBEsol, and then, with r²SCAN+rVV10, the best at each charge that the defect held. A relaxation stops, often at its first step in the second functional, once it is predicted to gain under 4 meV more in the first or 8 meV in the second, and that gain is counted. One that runs out of steps may have up to 50 meV left. The size correction (after Kumagai and Oba) uses a static permittivity of 7.6 to 8.1 by axis.", "An electron that might trap itself beside it wasn't sought. Only the nearest neighbours are listed, so longer bonds may be left out. HSE06 often makes so wide a gap too narrow, by a few tenths of an eV or, in the widest, by over 2 eV, so levels may lie further from one edge or both than is given, and one just inside the true gap may be missed. The edges' error also passes into the formation energies of charged states, and of those with a shallow or localised carrier.", "The remaining notes are on the crystal's structure and ground state.", "The gap in r²SCAN+rVV10 is typically 20 to 30% too narrow, by our tests."], "caution": "Some of these results are doubtful; see the notes after them.", "structure": {"cell": {"a": 4.081, "b": 7.11, "c": 6.685}, "sites": [["Mg", "2a", 0, 0.1706, 0], ["Zn", "2b", 0.5, 0.3363, 0.4994], ["Se", "2a", 0, 0.1738, 0.3841], ["Se", "2b", 0.5, 0.3436, 0.8662]], "relaxed_in": "r²SCAN+rVV10", "starting_structure": "a calculated one from the Alexandria database"}, "values": {"host_band_gap_eV": 3.0, "stable_charges": [0], "transition_levels": [], "formation_energy_with_fermi_level_at_valence_band_top_eV": {"0": 0.0}, "formation_energy_with_fermi_level_in_mid_gap_eV": 0.0, "growth_for_these_energies": {"favours_the_defect": "most", "chemical_potentials_from_elements_at_0_K_eV": {"Zn": 0.0, "Mg": -1.29}, "in_equilibrium_with": ["the phases into which the crystal would decompose, in its place", "solid MgSe from the Materials Project", "solid ZnSe from the Materials Project"]}}, "ground_state": {"method": "r²SCAN+rVV10", "program": "our DFT code", "energy_above_hull_meV_per_atom": 27, "magnetic_order": "none"}, "notes_on_the_results": {"notes": ["Aligned by the mean electrostatic potential, HSE06's valence-band top lies 0.33 eV below r²SCAN+rVV10's, and its conduction-band bottom 0.18 eV above r²SCAN+rVV10's, whose gap is 2.49 eV with the supercell's settings. Unless it is said below, a deep level stays put while those edges move, so its depth changes by that edge's shift.", "The defect is neutral at every Fermi level, with no level in the gap.", "At a charge of 0, it has 4 Se at 2.46 Å, where Mg had 4 Se at 2.56 Å.", "These energies put the crystal 27 meV per atom above its competing phases of other formulas, which is within the functional's error, so it is taken as level with them, which narrows the chemical potentials' range or fixes them.", "With the Fermi level at the valence-band top, the formation energy is 1.02 eV at a charge of +2 and 7.40 eV at −2. By these runs those charges are never stable, and in a larger cell the defect may not keep them.", "Another form of this crystal is 3 meV per atom lower, so this one may be unstable to a distortion that this supercell can't hold."], "on_the_method": {"known_error": "This sort of defect wasn't checked systematically, but donors' levels deeper than 0.1 eV were 0.4 eV from measured ones on average, and anion vacancies' 0.6 eV; formation energies were 0.5 eV off for Schottky and Frenkel pairs, nearly all in halides, and a like calculation of neutral oxygen vacancies was 0.8 eV off."}}, "run_times": {"this_property": ["Our DFT code, r²SCAN single point, 2 runs (8 atoms): 7 s (54 k-points) and 10 s (192 k-points) on 4 vCPUs (AMD EPYC).", "Our DFT code, r²SCAN single point with band energies, 2 runs (8 atoms, 54 k-points): 8 s (bands at 4 k-points) and 16 s (bands at 78 k-points) on 4 vCPUs (AMD EPYC).", "Our DFT code, HSE06 single point (8 atoms, 54 k-points): 43 s on 16 vCPUs (Intel Xeon).", "Our DFT code, r²SCAN single point with band energies (8 atoms, 108 k-points, bands at 4 k-points): 7 s on 4 vCPUs (AMD EPYC).", "Our DFT code, r²SCAN DFPT Γ-point phonons, permittivity and Born charges with their ground state (8 atoms, 90 k-points, further k-points of its own for the field's response): 95 s on 16 vCPUs (Intel Xeon).", "pydefect, finite-size charge corrections, 17 runs: 2 to 3 s each on 4 vCPUs (AMD EPYC), summing to 37 s.", "Its runs, timed or not, include those on the perfect crystal, and any on an element, but not those behind its hull of competing phases."]}}